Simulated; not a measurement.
{"material": "amorphous Si₈₄B₁₆ oxide", "family": "silicate glasses and oxynitrides", "design": {"base": "Si", "second": "B", "second_percent": 16, "third": null, "third_percent": 0, "fourth": null, "fourth_percent": 0, "nitrogen": 0}, "nominal_atomic_percent": {"B": 5.48, "O": 65.75, "Si": 28.77}, "method": "One cell of this glass, which learned potentials quenched from the melt and DFT then relaxed. One cell's values scatter about the glass's. Springs kept the hot anions from pairing. So fast a quench leaves more disorder than a real glass has, and the composition may really crystallise or unmix. VASP then calculated the cells in r²SCAN+rVV10 at one k-point, without spin. A learned potential proposes how the ions follow a strain or a field, and directions in which it slides are pinned. That can leave one cell's modulus a fifth too high. The moduli are Voigt's averages, an upper bound. Neighbours are counted within 1.32 times the cation's usual distance to its three nearest anions, and their means are over the cations. The mean bond length averages each kind of bond's median. The formation energy is from the elements' crystals and molecules, with no correction. The electrons' responses are plain r²SCAN's. The spectrum is of independent electrons on a finer mesh, with the empty bands raised by HSE06's shift. Tauc's line is fitted where α is 30,000 to 200,000 per cm, and no gap is given where it ends well below the cells' lowest transitions. The index is at 633 nm, from ε∞ in a finite field, with that spectrum's dispersion.", "check_against_measurements": {"summary": "Against measurements on dense films and bulk glasses of oxides and oxynitrides, this method's mean error, and its root-mean-square error in a change, were: density 1% low and 5% (45 cases); Young's modulus 18% low and 21% (29 cases); index 1% high and 3% (34 cases); dielectric constant κ 3% low and 37% (76 cases); Tauc gap 13% low and 23% (31 cases, and 1 with no value). Over amorphous materials of all sorts, they were 1% high and 2% for 50 bond lengths, and 1% high and 13% for 53 coordination numbers. No formation energy or thermal conductivity was compared.", "properties": {"density": {"bar": "met", "least_change_taken_as_resolved": "12%"}, "Young's modulus": {"bar": "missed, with an error in a change of 21% (23% among films), against a bar of 11% and 64% for predicting no change", "least_change_taken_as_resolved": "26%"}, "refractive index": {"bar": "missed, with an error in a change of 4.1% among films, against a bar of 3.5% and 19% for predicting no change", "least_change_taken_as_resolved": "7%"}, "dielectric constant κ": {"bar": "missed, with an error in a change of 37% (45% among films), against a bar of 15% and 90% for predicting no change", "least_change_taken_as_resolved": "57%"}, "Tauc gap": {"bar": "missed, with an error in a change of 23%, against a bar of 9% and 39% for predicting no change", "least_change_taken_as_resolved": "26%"}, "mean bond length": {"bar": "missed, with an error in a change of 2.7% among films, against a bar of 2% and 22% for predicting no change", "least_change_taken_as_resolved": "4%"}, "mean coordination number": {"bar": "missed, with an error in a change of 13% (15% among films), against a bar of 10% and 69% for predicting no change", "least_change_taken_as_resolved": "17%"}}}, "atoms_in_the_cell": {"B": 6, "O": 67, "Si": 29}, "density_g_per_cm3": 2.095, "youngs_modulus_gpa": 58.066, "mean_coordination": 3.829, "mean_bond_length_angstrom": 1.586, "formation_energy_ev_per_atom": -2.913, "static_dielectric_constant": 3.619, "refractive_index": 1.446, "tauc_gap_ev": 8.602, "bulk_modulus_gpa": 30.045, "shear_modulus_gpa": 24.648, "electronic_dielectric_constant": 2.071, "hse06_gap_between_levels_at_gamma_ev": 7.423, "failures": [], "structure_from_the_learned_potential": {"cubic_cell_side_angstrom": 11.586, "positions_angstrom": {"B": [[10.021, 0.74, 8.039], [1.953, 5.794, 10.051], [2.939, 10.116, 4.926], [10.252, 2.392, 3.931], [6.897, 4.053, 1.383], [4.817, 2.48, 8.258]], "O": [[2.503, 2.411, 4.681], [7.4, 1.465, 3.848], [1.255, 4.747, 4.082], [4.801, 1.856, 11.38], [2.757, 4.617, 6.285], [0.294, 7.586, 5.226], [4.784, 10.776, 1.536], [2.867, 4.85, 9.682], [7.239, 8.623, 5.581], [1.736, 9.714, 4.402], [0.895, 3.617, 8.637], [2.345, 2.309, 10.417], [8.199, 7.014, 3.65], [10.853, 11.243, 7.826], [0.234, 5.903, 7.316], [8.371, 10.986, 10.858], [9.526, 1.447, 6.967], [1.874, 8.017, 7.208], [2.665, 0.28, 0.349], [4.704, 8.227, 0.958], [0.54, 3.414, 6.134], [3.212, 11.434, 5.253], [0.111, 7.751, 0.626], [6.521, 4.032, 0.053], [6.278, 3.098, 2.146], [11.161, 3.017, 3.117], [11.172, 8.742, 3.009], [5.727, 7.594, 3.831], [9.954, 1.089, 3.655], [5.61, 3.024, 9.253], [9.652, 1.085, 9.316], [10.932, 8.508, 7.51], [3.94, 6.616, 7.898], [2.026, 7.074, 9.626], [8.364, 10.602, 4.236], [5.27, 10.503, 8.011], [5.277, 4.621, 6.889], [3.227, 7.585, 3.123], [7.054, 5.994, 5.689], [2.463, 6.861, 0.843], [9.628, 3.066, 4.957], [0.43, 5.28, 1.744], [10.102, 5.318, 3.429], [3.714, 0.163, 9.609], [4.819, 1.605, 3.872], [7.065, 9.49, 0.99], [6.188, 3.742, 4.6], [9.741, 9.552, 0.964], [7.445, 1.835, 10.763], [10.998, 10.04, 5.384], [5.313, 1.557, 7.363], [4.063, 6.526, 5.355], [10.068, 3.97, 7.506], [8.368, 0.042, 1.831], [3.956, 9.204, 5.067], [6.704, 11.282, 6.077], [8.85, 10.054, 6.86], [5.341, 9.964, 10.649], [9.493, 7.022, 1.536], [2.503, 9.545, 1.558], [7.297, 0.363, 8.614], [0.921, 5.487, 10.887], [2.756, 0.395, 2.853], [7.834, 4.938, 1.905], [7.704, 3.525, 6.694], [3.483, 2.783, 8.165], [3.452, 9.082, 9.043]], "Si": [[6.162, 2.459, 3.63], [8.873, 5.996, 2.608], [2.388, 3.376, 9.212], [4.43, 10.312, 9.359], [7.049, 7.287, 4.71], [6.605, 4.466, 5.973], [3.324, 1.094, 4.202], [8.517, 0.394, 3.398], [0.929, 6.355, 0.663], [0.267, 9.025, 4.447], [4.216, 7.758, 4.363], [9.226, 2.984, 6.526], [11.532, 4.609, 3.119], [5.501, 9.606, 0.637], [2.884, 7.721, 8.431], [8.19, 0.686, 9.91], [0.4, 7.447, 6.842], [3.212, 8.066, 1.588], [6.073, 2.706, 10.778], [8.393, 10.408, 0.772], [10.511, 8.286, 1.58], [3.41, 1.178, 10.846], [3.167, 11.035, 1.62], [10.452, 9.954, 6.912], [6.147, 0.173, 7.51], [1.836, 3.772, 5.245], [7.772, 10.137, 5.668], [0.058, 4.278, 7.421], [4.001, 5.591, 6.646]]}}, "structure_relaxed_by_dft": {"cubic_cell_side_angstrom": 11.564, "positions_angstrom": {"B": [[10.011, 0.741, 8.025], [1.933, 5.782, 10.013], [2.941, 10.091, 4.92], [10.243, 2.383, 3.926], [6.888, 4.048, 1.384], [4.803, 2.483, 8.233]], "O": [[2.51, 2.414, 4.686], [7.399, 1.46, 3.862], [1.261, 4.748, 4.087], [4.793, 1.855, 11.37], [2.734, 4.622, 6.306], [0.292, 7.56, 5.206], [4.776, 10.752, 1.559], [2.854, 4.843, 9.646], [7.205, 8.605, 5.577], [1.741, 9.688, 4.391], [0.876, 3.598, 8.626], [2.338, 2.317, 10.414], [8.212, 7.015, 3.661], [10.841, 11.22, 7.814], [0.236, 5.89, 7.309], [8.35, 10.97, 10.832], [9.512, 1.441, 6.948], [1.879, 8.007, 7.177], [2.666, 0.27, 0.352], [4.699, 8.21, 0.949], [0.531, 3.403, 6.126], [3.208, 11.41, 5.26], [0.114, 7.736, 0.613], [6.5, 4.044, 0.054], [6.29, 3.068, 2.135], [11.154, 3.013, 3.113], [11.156, 8.722, 2.994], [5.722, 7.555, 3.807], [9.948, 1.076, 3.655], [5.586, 3.027, 9.237], [9.634, 1.095, 9.298], [10.912, 8.486, 7.493], [3.944, 6.62, 7.898], [1.998, 7.065, 9.591], [8.355, 10.564, 4.218], [5.261, 10.485, 7.99], [5.258, 4.602, 6.885], [3.221, 7.545, 3.112], [7.037, 5.972, 5.674], [2.465, 6.839, 0.817], [9.612, 3.065, 4.943], [0.447, 5.276, 1.744], [10.092, 5.312, 3.42], [3.709, 0.184, 9.581], [4.813, 1.588, 3.861], [7.055, 9.475, 0.995], [6.158, 3.732, 4.585], [9.724, 9.543, 0.963], [7.427, 1.84, 10.746], [10.987, 10.02, 5.372], [5.308, 1.567, 7.335], [4.058, 6.507, 5.353], [10.033, 3.966, 7.487], [8.348, 0.056, 1.825], [3.965, 9.181, 5.044], [6.697, 11.267, 6.056], [8.837, 10.03, 6.843], [5.324, 9.973, 10.637], [9.473, 7.011, 1.523], [2.496, 9.515, 1.561], [7.281, 0.37, 8.594], [0.901, 5.467, 10.852], [2.741, 0.388, 2.862], [7.811, 4.938, 1.923], [7.676, 3.5, 6.675], [3.463, 2.77, 8.143], [3.432, 9.08, 9.042]], "Si": [[6.155, 2.443, 3.62], [8.858, 5.992, 2.606], [2.372, 3.363, 9.193], [4.418, 10.308, 9.339], [7.04, 7.27, 4.702], [6.58, 4.446, 5.961], [3.318, 1.09, 4.208], [8.508, 0.387, 3.395], [0.928, 6.339, 0.647], [0.274, 9.004, 4.431], [4.215, 7.729, 4.349], [9.2, 2.972, 6.507], [11.523, 4.605, 3.115], [5.492, 9.594, 0.641], [2.876, 7.722, 8.415], [8.174, 0.695, 9.889], [0.401, 7.429, 6.824], [3.209, 8.037, 1.579], [6.057, 2.713, 10.761], [8.377, 10.397, 0.768], [10.493, 8.274, 1.567], [3.402, 1.18, 10.831], [3.155, 11.008, 1.63], [10.439, 9.936, 6.899], [6.135, 0.181, 7.485], [1.836, 3.77, 5.252], [7.755, 10.113, 5.653], [0.045, 4.269, 7.414], [3.99, 5.585, 6.652]]}}, "run_times": ["melt and quench on the learned potential PET-MAD-S 1.6, 6 runs (97 to 102 atoms): 2,787 to 5,733 s each on 4 vCPUs (AMD EPYC, Intel Xeon).", "r²SCAN+rVV10 relaxation in VASP, 6 runs (97 to 102 atoms): 210 to 390 s each on 16 vCPUs (AMD EPYC, Intel Xeon).", "r²SCAN response to a field in VASP, 4 runs (97 to 102 atoms): 854 to 2,209 s each on 16 vCPUs (AMD EPYC, Intel Xeon).", "r²SCAN response to a field in VASP (again, by damped steps, as the Born charges had missed their sum rule), 3 runs (97 to 102 atoms): 1,022 to 3,538 s each on 16 vCPUs (AMD EPYC, Intel Xeon).", "r²SCAN+rVV10 force constants in VASP, 4 runs (97 to 102 atoms): 629 to 827 s each on 16 vCPUs (AMD EPYC, Intel Xeon).", "r²SCAN+rVV10 elastic constants in VASP, 6 runs (97 to 102 atoms): 660 to 965 s each on 16 vCPUs (AMD EPYC, Intel Xeon).", "HSE06 levels in VASP, 4 runs (97 to 102 atoms): 113 to 166 s each on 16 vCPUs (AMD EPYC, Intel Xeon).", "r²SCAN optical spectrum in VASP, 4 runs (97 to 102 atoms): 359 to 608 s each on 16 vCPUs (AMD EPYC, Intel Xeon)."]}